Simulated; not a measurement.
{"formula": "TlLaMgBr6", "space_group": "P-31c", "property": "orbital make-up of the electronic states", "method": {"name": "r²SCAN+rVV10, with Löwdin's projections of the states", "program": "our DFT code", "known_error": "In our tests on 61 crystals, our DFT code and VASP agreed within 0.05 eV on a centre and 1 point on a share nine times in ten, but another choice of orbitals often changes a share by 10 to 60% of itself, and typically moves a centre by 0.1 eV, or by 0.3 for an early metal's d and 0.7 for a metal's p."}, "notes": ["Our DFT code projects the states on free atoms' orbitals, made orthogonal by Löwdin's method, and our own script averages over energy, so counts and shares are approximate.", "A shell's centre is the mean energy of the middle 80% of its filled states, over all its element's atoms, and its marks are the means around their 10% and 90% points. Its count includes its share of the bonds, so a formally empty shell has one too.", "Energies are from the valence-band top, and states are counted down to −12 eV, or −17 for Tl 6s, Tl 6p, La 5d and Br 4p. A shell may have gaps between its marks, so its centre is a mean and needn't be a level. Weight in a distant band can pull a mark far out, and the centre too.", "The shares of the highest filled and the lowest empty state are means over any states that are degenerate with them. Those within 0.3 eV can differ, since a flatter band nearby can outweigh that state.", "The rest of the states lies in shells that aren't named, such as most elements' outer s, or in no orbital, as between the atoms. Most metals' empty p shells aren't projected on, so their neighbours' counts and shares take in part of that weight.", "The d shell of La is wide enough to take in part of the neighbours' states, so its weight in the filled states can be too high.", "The f shell of La is empty in the free atom, so its count is mixed in from other states, and its weight in the filled states depends much on the projection.", "r²SCAN puts the empty f levels of La too low, so their share of the lowest empty states can be too high.", "These states are calculated without spin–orbit coupling, which would split Br 4p and Tl 6p.", "The remaining notes are on the crystal's structure and ground state.", "Without spin–orbit coupling, the gap in r²SCAN+rVV10 of a halide of Tl or Pb is typically about 10% too narrow.", "With spin–orbit coupling a gap in r²SCAN+rVV10 is usually too narrow, so it needn't be nearer the real one than the gap without."], "structure": {"cell": {"a": 7.318, "c": 13.644}, "sites": [["Tl", "2b", 0, 0, 0], ["La", "2c", "1/3", "2/3", 0.25], ["Mg", "2d", "2/3", "1/3", 0.25], ["Br", "12i", 0.0269, 0.3836, 0.6331]], "relaxed_in": "r²SCAN+rVV10", "starting_structure": "a calculated one from the Alexandria database"}, "values": {"filled_shells": {"Tl 6s": {"electrons_per_atom": 2.0, "centre_eV": -3.28, "lower_mark_eV": -4.5, "upper_mark_eV": -0.4}, "Tl 6p": {"electrons_per_atom": 0.8, "centre_eV": null, "lower_mark_eV": null, "upper_mark_eV": -1.4}, "La 5d": {"electrons_per_atom": 1.6, "centre_eV": null, "lower_mark_eV": null, "upper_mark_eV": -1.2}, "La 4f": {"electrons_per_atom": 0.2, "centre_eV": -1.32, "lower_mark_eV": -2.4, "upper_mark_eV": -0.7}, "Br 4p": {"electrons_per_atom": 5.5, "centre_eV": -1.79, "lower_mark_eV": -3.1, "upper_mark_eV": -0.9}}, "shares_within_0.3_eV_of_the_valence_band_top_percent": {"Br 4p": 70, "Tl 6s": 26, "La 4f": 1, "La 5d": 1, "the rest": 2}, "shares_within_0.3_eV_of_the_conduction_band_bottom_percent": {"La 4f": 96, "Br 4p": 1, "La 5d": 1, "Tl 6p": 1, "the rest": 1}, "shares_of_the_highest_filled_state_percent": {"Br 4p": 71, "Tl 6s": 26, "La 4f": 1, "the rest": 2}, "shares_of_the_lowest_empty_state_percent": {"La 4f": 98, "Tl 6p": 2, "the rest": 1}}, "ground_state": {"method": "r²SCAN+rVV10", "program": "our DFT code", "energy_above_hull_meV_per_atom": 81, "magnetic_order": "none"}, "notes_on_the_results": {"notes": ["Part of Tl 6p lies far down, among the s bands, which pull its lower mark down to −14.0 eV, and can pull its centre too, which comes out at −4.47 eV, so neither is given as a value.", "Part of La 5d lies far down, among the s bands, which pull its lower mark down to −13.6 eV, and can pull its centre too, which comes out at −3.36 eV, so neither is given as a value."]}, "run_times": {"this_property": ["Our DFT code, r²SCAN+rVV10 single point with density of states (18 atoms, 48 k-points, 324-point k-mesh for the density of states): 33 s on 16 vCPUs (AMD EPYC)."]}}